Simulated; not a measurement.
{"formula": "V3CrGa2C2", "space_group": "P3m1", "property": "electric field gradients and quadrupole couplings", "method": {"name": "r²SCAN", "program": "dft", "known_error": "In our tests on 74 crystals, none a known magnet or with a U, 83 quadrupole couplings lay typically 10% from the measured ones, but small ones can be far off, and in four salts with nearly degenerate d orbitals Fe's Mössbauer splittings were mostly 1.6 to 3 times too large."}, "notes": ["The gradients are for atoms at rest. Vzz is the tensor's principal value of largest size. A coupling is the size of eQVzz/h, for the isotope's tabulated quadrupole moment Q (Stone, IAEA, INDC(NDS)-0833, 2021). A site's number counts its element's sites in the structure's order.", "The gradients are those of the magnetic state, whose order, uneven filling of the orbitals or slight distortion can give a site a gradient or an asymmetry that the structure's symmetry forbids. Where it makes a site's atoms differ, the largest is given. An NQR line leaves out the hyperfine field of that order, which would split it.", "The remaining notes are on the crystal's structure and ground state.", "r²SCAN puts the magnetic metals Cr, Fe and Co too low in energy beside many of their compounds, so one that has been made can seem unstable, most of all where that element is among its competing phases.", "r²SCAN can give a metal moments that are too large, or that the real one lacks, and can choose the wrong order."], "caution": "The crystal's structure or ground state is in some doubt; see the notes after the results.", "structure": {"cell": {"a": 2.91, "c": 12.779}, "sites": [["V", "1a", 0, 0, 0], ["V", "1a", 0, 0, 0.3288], ["V", "1b", "1/3", "2/3", 0.5013], ["Cr", "1b", "1/3", "2/3", 0.8296], ["Ga", "1a", 0, 0, 0.6664], ["Ga", "1b", "1/3", "2/3", 0.1642], ["C", "1c", "2/3", "1/3", 0.4152], ["C", "1c", "2/3", "1/3", 0.9133]], "relaxed_in": "r²SCAN", "starting_structure": "a calculated one from the Open Quantum Materials Database"}, "values": {"sites": {"V1": {"Vzz_1e21_V_per_m2": 1.42, "asymmetry": 0.25, "isotope": "51V", "quadrupole_coupling_size_MHz": 1.79, "highest_NQR_line_MHz": 0.38}, "V2": {"Vzz_1e21_V_per_m2": 1.25, "asymmetry": 0.08, "isotope": "51V", "quadrupole_coupling_size_MHz": 1.57, "highest_NQR_line_MHz": 0.336}, "V3": {"Vzz_1e21_V_per_m2": 0.52, "asymmetry": 0.15, "isotope": "51V", "quadrupole_coupling_size_MHz": 0.655, "highest_NQR_line_MHz": 0.14}, "Cr": {"Vzz_1e21_V_per_m2": 0.84, "asymmetry": 0.73, "isotope": "53Cr", "quadrupole_coupling_size_MHz": 3.04, "highest_NQR_line_MHz": 1.65}, "Ga1": {"Vzz_1e21_V_per_m2": -12.8, "asymmetry": 0.1, "Vzz_axis": "along c", "isotope": "69Ga", "quadrupole_coupling_size_MHz": 53.1, "highest_NQR_line_MHz": 26.6}, "Ga2": {"Vzz_1e21_V_per_m2": -12.8, "asymmetry": 0.01, "Vzz_axis": "along c", "isotope": "69Ga", "quadrupole_coupling_size_MHz": 52.7, "highest_NQR_line_MHz": 26.4}, "C1": {"Vzz_1e21_V_per_m2": 0.18, "asymmetry": 0.18}, "C2": {"Vzz_1e21_V_per_m2": 0.24, "asymmetry": 0.79}}}, "ground_state": {"method": "r²SCAN", "program": "dft", "energy_above_hull_meV_per_atom": 27, "magnetic_order": "antiferromagnetic"}, "notes_on_the_results": {"notes": ["By Löwdin's projections, Ga1's p orbital along the axis of Vzz holds 1.01 electrons, and the two across it 0.66 each on average; Ga2's p orbital along the axis of Vzz holds 1.02 electrons, and the two across it 0.68 each on average. These counts move charge from anions to cations, so they compare only between sites with like neighbours, and to about 0.03 electron. In our tests such counts followed large changes of a gradient, but not always those of about 10%.", "At V1, V2, V3, Cr, C1 and C2, a coarser mesh of k-points may change the gradient by up to a quarter, or by 0.04 × 10²¹ V/m² where it is small.", "The remaining notes are on the crystal's structure and ground state.", "A non-collinear magnetic order, of which none was calculated, is likely to be lower.", "In its magnetic order, a distortion shifts atoms by up to 0.01 Å, which is averaged out in the structure that is given."]}, "run_times": {"this_property": ["r²SCAN single point with electric field gradients, 2 runs (32 atoms, spin-polarised): 6.6 min (144 k-points) and 14 min (300 k-points) on 16 vCPUs (AMD EPYC).", "r²SCAN single point (32 atoms, 400 k-points, spin-polarised): 24 min on 16 vCPUs (AMD EPYC).", "Together these used 12 vCPU-hours."]}}